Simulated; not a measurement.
{"formula": "C20H12CuN2O4", "space_group": "P2_1/c", "property": "relaxed structure and formation energy", "method": {"name": "r²SCAN+rVV10", "program": "dft", "known_error": "On molecular and organic crystals with hydrogen in our tests, none with a Hubbard U, it put 14 formation energies 0.1 eV per atom below their measured enthalpies, and made volumes 5% too small, on average. Its competing phases and elements may have used any of our builds. Put on one zero, their energies agreed within 0.13 meV per atom in nine of ten, but about one magnetic run in fifty ended in another state."}, "notes": ["The hull is built from a list of measured and predicted phases of these elements, in the same method. Most of those were relaxed by a learned potential and then loosely by DFT, which in a few left the potential's cell as it was.", "In our tests the cohesive energies of 22 transition metals missed by 0.4 eV per atom on average, and a compound carries its elements' errors in proportion.", "The formation energy leaves out zero-point energy, which matters with so much hydrogen.", "An organic compound can lie far above the hull and still keep, since its bonds change only over high barriers.", "The groups are judged by their atoms' distances, and leave out bonds to metals.", "A label such as H1 counts that element's sites, in the structure's order.", "The formation energy is relative to N₂ molecules, H₂ molecules, fcc Cu, graphite and O₂ molecules.", "Our list of phases has no other structure of this formula, so none was compared.", "r²SCAN binds monovalent Cu in oxides too weakly against divalent Cu and the metal, by about 0.1 eV for each Cu atom in our test against measurement. So it makes Cu₂O unstable against CuO and Cu, though the real one is stable.", "Without a U, the gap in r²SCAN+rVV10 of a compound with moments on an open d shell can be several times too narrow.", "r²SCAN+rVV10 can choose the wrong magnetic order, or give one to a crystal that really has none."], "caution": "Some of these results are doubtful; see the notes after them.", "structure": {"cell": {"a": 5.475, "b": 10.7, "c": 14.631, "beta": 92.49}, "sites": [["N", "4e", 0.0082, 0.1481, 0.917], ["H", "4e", 0.1277, 0.0853, 0.2468], ["H", "4e", 0.3078, 0.2098, 0.9926], ["H", "4e", 0.3351, 0.0355, 0.7472], ["H", "4e", 0.388, 0.5162, 0.6163], ["H", "4e", 0.3798, 0.1072, 0.391], ["H", "4e", 0.4219, 0.1905, 0.6262], ["Cu", "2a", 0, 0, 0], ["C", "4e", 0.1006, 0.744, 0.2254], ["C", "4e", 0.0915, 0.1587, 0.295], ["C", "4e", 0.1456, 0.6625, 0.6586], ["C", "4e", 0.1893, 0.2279, 0.9328], ["C", "4e", 0.2157, 0.6527, 0.3852], ["C", "4e", 0.2314, 0.1713, 0.3743], ["C", "4e", 0.2572, 0.7389, 0.306], ["C", "4e", 0.3511, 0.5838, 0.669], ["C", "4e", 0.4564, 0.6823, 0.8138], ["C", "4e", 0.5044, 0.5948, 0.7454], ["O", "4e", -0.0026, 0.6118, 0.3936], ["O", "4e", 0.3884, 0.6265, 0.4396]], "relaxed_in": "r²SCAN+rVV10", "before_relaxation": {"source": "a measured one from the Crystallography Open Database", "space_group": "P2_1/c", "cell": {"a": 5.667, "b": 10.907, "c": 14.588, "beta": 93.49}, "sites": [["N", "4e", 0.0191, 0.1456, 0.9151], ["H", "4e", 0.1261, 0.0882, 0.2458], ["H", "4e", 0.3177, 0.2036, 0.9911], ["H", "4e", 0.3603, 0.0386, 0.745], ["H", "4e", 0.361, 0.5156, 0.6188], ["H", "4e", 0.3854, 0.1154, 0.3889], ["H", "4e", 0.4341, 0.1965, 0.6254], ["Cu", "2a", 0, 0, 0], ["C", "4e", 0.0906, 0.7432, 0.2259], ["C", "4e", 0.0936, 0.1617, 0.2939], ["C", "4e", 0.1296, 0.6623, 0.6598], ["C", "4e", 0.1985, 0.223, 0.9311], ["C", "4e", 0.2154, 0.6482, 0.3849], ["C", "4e", 0.2375, 0.1772, 0.3725], ["C", "4e", 0.2493, 0.7356, 0.3061], ["C", "4e", 0.3288, 0.5842, 0.671], ["C", "4e", 0.4431, 0.6864, 0.8145], ["C", "4e", 0.4836, 0.5974, 0.7471], ["O", "4e", 0.0203, 0.6146, 0.3926], ["O", "4e", 0.3804, 0.6199, 0.4388]]}}, "values": {"formation_energy_eV_per_atom": -0.162, "energy_above_hull_meV_per_atom": 228, "cohesive_energy_eV_per_atom": 5.48, "band_gap_eV": 1.77, "gap_is_direct": false, "least_direct_gap_eV": 1.79, "density_g_per_cm3": 1.58, "volume_Å3_per_atom": 10.98, "magnetic_order": "antiferromagnetic", "kind_of_order_is_decided_in_this_method": false, "net_moment_μB_per_formula_unit": 0.0, "covalent_groups_of_non_metals_per_formula_unit": {"C10H6NO2": 2}, "dimensions_of_bonding": 2, "is_polar": false, "nearest_neighbours_Å": {"H–C": 1.08, "C–O": 1.24, "N–C": 1.32, "C–C": 1.37, "Cu–O": 1.96}, "neighbours": {"N": "2 C at 1.32 and 1.37 Å (120° apart) and 1 Cu at 2.00 Å", "H1, H2, H3, H4, H5 and H6": "1 C at 1.08 to 1.09 Å", "Cu": "4 O (2 at 1.96 and 2 at 2.70 Å) and 2 N at 2.00 Å [CuO₂N₂ square]", "C1 and C7": "3 C at 1.38 to 1.51 Å", "C2, C6, C8, C9 and C10": "1 H at 1.08 to 1.09 Å and 2 C at 1.37 to 1.41 Å (C–C–C 119 to 121°)", "C3": "1 N at 1.37 Å and 2 C at 1.41 and 1.43 Å", "C4": "1 H at 1.08 Å, 1 N at 1.32 Å and 1 C at 1.40 Å (N–C–C 122°)", "C5": "2 O at 1.24 and 1.28 Å (123° apart) and 1 C at 1.51 Å", "O1": "1 C at 1.28 Å and 1 Cu at 1.96 Å (C–O–Cu 108°)", "O2": "1 C at 1.24 Å and 1 Cu at 2.70 Å (C–O–Cu 75°)"}, "shortest_distances_of_other_pairs_Å": {"Cu–C": 2.66}, "lowest_mixture_of_other_formulas": [{"formula": "C", "share_of_atoms": 0.5}, {"formula": "(NH4)2CO3·H2O", "space_group": "Pnma", "share_of_atoms": 0.218, "formation_energy_eV_per_atom": -0.855, "structure_is_from": "OQMD"}, {"formula": "NH3·H2O", "space_group": "Pbca", "share_of_atoms": 0.179, "formation_energy_eV_per_atom": -0.675}, {"formula": "H2O", "space_group": "R-3", "share_of_atoms": 0.077, "formation_energy_eV_per_atom": -1.067, "structure_is_from": "the Materials Project"}, {"formula": "Cu", "share_of_atoms": 0.026}], "energy_above_that_mixture_meV_per_atom": 228}, "measured": ["Measured at 295 K: a = 5.667 Å, b = 10.907 Å, c = 14.588 Å and β = 93.49° (Lin et al., Journal of the American Chemical Society, 2018; COD 4132950). The relaxed volume is 4.9% smaller. In the measured cell, the relaxed fractional coordinates put every atom within 0.16 Å of its measured place. One C atom's 2 nearest O in the measured crystal lie at a mean of 1.20 Å, and in the relaxed one the same atoms lie at a mean of 1.26 Å. Either the calculation or the measurement may be at fault, since published coordinates are often much less sure than the cell."], "notes_on_the_results": {"notes": ["DFT reaches this structure both by itself and after a learned potential has taken the relaxation's first steps. No distortion of lower symmetry was looked for, except any that an order of spins or orbitals brings, so the crystal may be unstable against one.", "The lowest orders that were compared lie within 1 meV per magnetic atom of each other, so in this method the crystal would order only below about 10 K, if at all, unless other pairs of spins couple more strongly.", "The strongest bonds, judged by their lengths, form layers, and the shortest contact between those is H–O at 2.10 Å. Between atoms other than H it is C–O at 3.10 Å.", "The magnetic order is undecided, since the lowest states are too close to rank with confidence.", "The gap depends on the order: in r²SCAN+rVV10 and on the same k-points, another state, with a net moment of 1.0 μB per formula unit, has a gap that is 0.14 eV narrower.", "The band gap is indirect, from the zone-boundary point k = (0.5, 0.5, 0) to the zone-boundary point k = (0, 0, 0.5). The least direct gap lies at the zone-boundary point k = (0.5, 0.5, 0). Here k is in the reciprocal axes of the conventional cell."]}, "run_times": {"relaxation_and_ground_state": ["The learned potential PET-MAD, first guess at the structure, which DFT may not use (78 atoms): 33 s on 4 vCPUs (AMD EPYC).", "r²SCAN+rVV10 single point, 11 runs: from 10 s (78 atoms, 8 k-points, spin-polarised, light settings) to 30 s (156 atoms, 6 k-points, spin-polarised, light settings) on 16 vCPUs, summing to 3.5 min.", "r²SCAN+rVV10 relaxation, 5 runs (78 atoms, spin-polarised): from 28 s (16 k-points, 2 steps) to 77 s (12 k-points, 15 steps) on 16 vCPUs (AMD EPYC), summing to 4.2 min.", "r²SCAN+rVV10 single point with band energies, 2 runs (78 atoms, 48 k-points, spin-polarised): 98 s (bands at 59 k-points) and 2.7 min (bands at 87 k-points) on 16 vCPUs (AMD EPYC).", "Together these used 3.3 vCPU-hours."]}}